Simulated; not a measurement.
{"series": "Substitutional Te at the 90° Shockley partial (double period) in diamond-cubic elements", "what_changes": "the host", "about": "These values are gathered from the members' own records, and the series may have further members that aren't given here. A pair of members is compared in the methods that have both. The methods disagree on it if two put it in opposite orders, each by more than any stated margin, and it's otherwise too close to tell if one is within that margin. Signs are counted likewise. A percentage is null where the mean size is within the margin. Agreement between methods doesn't show that they're right.", "quantities": [{"quantity": "the binding energy at the best place found, with the Fermi level at mid-gap unless a note says otherwise, in eV (positive for attraction)", "methods_and_checks": ["Plane-wave PAW DFT, on periodic arrays of dislocations 1 to 4 nm apart. r²SCAN relaxed the structures, and the other methods are single points. This kind of calculation missed its small check against measurements. In Si, r²SCAN binds neutral O 44% and neutral B 90% more strongly than measured, and neutral Au 53% more weakly, though measurements average over sites. A weaker check of sites, mostly against images of nitride alloys, passed with 9 of 10: in eight cases in GaN, AlN and diamond (four from one experiment) r²SCAN puts the solute on the observed side of the core, as its size alone would, and in GaN it picks the dislocation that gathers more Al, but not the one that gathers more Mg. Binding energies in other hosts, and the charge levels, are unchecked."], "members": [{"member": "Si", "note": "Its charge is +1 at the core and +2 in the perfect crystal.", "r²SCAN": 0.72, "HSE06": 0.58, "dielectric-dependent r²SCAN hybrid": 0.71}, {"member": "Ge", "note": "Its charge is +1 at the core and +2 in the perfect crystal. Its record lists doubts.", "r²SCAN": 0.79, "HSE06": 0.74, "dielectric-dependent r²SCAN hybrid": 0.8}], "agreement": {"margin": 0.03, "all methods": {"on_each_member's_sign": {"agree": 2, "disagree": 0}, "on_each_pair's_order": {"agree": 1, "disagree": 0}}, "HSE06 against r²SCAN": {"on_each_member's_sign": {"agree": 2, "disagree": 0}, "on_each_pair's_order": {"agree": 1, "disagree": 0}, "mean_difference": -0.095, "mean_absolute_difference_as_percent_of_the_mean_size": 12.6, "mean_absolute_difference_in_changes_between_members_as_percent_of_their_mean_size": 128.6}, "dielectric-dependent r²SCAN hybrid against r²SCAN": {"on_each_member's_sign": {"agree": 2, "disagree": 0}, "on_each_pair's_order": {"agree": 1, "disagree": 0}, "mean_difference": 0.0, "mean_absolute_difference_as_percent_of_the_mean_size": 1.3, "mean_absolute_difference_in_changes_between_members_as_percent_of_their_mean_size": 28.6}}}]}